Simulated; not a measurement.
{"formula": "Na2MoO4", "space_group": "Fd-3m", "property": "the electronic and static permittivities, Born charges and optical vibrations at Γ", "method": {"name": "the dielectric response, starting from the crystal as relaxed in PBE+U (U = 4.38 eV on Mo)", "program": "our DFT code", "run_in": "PBE+U", "as_run": ["Our DFT code calculated the response to a field and the vibrations at Γ by perturbation theory in PBE+U, for the relaxed crystal."], "by_quantity": ["birefringence: PBE+U, of the electrons alone, at long wavelengths; in size", "refractive index: PBE+U, of the electrons alone, at long wavelengths"], "in_general": "Perturbation theory gives the electronic permittivity and, except in most magnets, the Born charges. Where it can't take the ground state's functional, another stands in. Harmonic vibrations give the ions' part. Against measurements, r²SCAN's electronic permittivity was typically 5% off (HSE06's 2%), at worst 31% high or 66% low, and the top frequency 3%. Across 120 crystals, r²SCAN's static permittivity was typically 4% off below 20, and 21% above. Our DFT code gives the electrons' response and force constants. A repeat uses VASP. Our own scripts take slopes where runs give only forces or Berry phases, impose symmetry and sum rules, find the modes, and apply Gonze and Lee's formulas."}, "notes": ["Our DFT code calculated the response to a field and the vibrations at Γ by perturbation theory in PBE+U, for the relaxed crystal."], "structure": {"origin_choice": 2, "cell": {"a": 9.222}, "sites": [["Na", "16c", 0, 0, 0], ["Mo", "8b", 0.375, 0.375, 0.375], ["O", "32e", 0.2632, 0.2632, 0.2632]], "relaxed_in": "PBE+U (U = 4.38 eV on Mo)", "starting_structure": "a measured one from the Crystallography Open Database"}, "values": {"electronic_permittivity": 2.87, "static_permittivity": 6.9, "refractive_index": 1.695, "birefringence": 0, "lowest_optical_vibration_at_Γ_in_cm⁻¹": 110, "highest_vibration_at_Γ_without_the_longitudinal_shift_in_cm⁻¹": 877, "highest_vibration_at_Γ_with_the_longitudinal_shift_in_cm⁻¹": 882}, "notes_on_the_results": {"notes": ["Electronic permittivity ε∞, with the ions held: 2.87. Well below the gap and above the vibrations, the mean gives a refractive index of 1.695.", "Born charges in e, as means over directions: Na +1.27 (principal values +0.76, +1.53 and +1.53), Mo +3.27, O −1.45 (principal values −2.63, −0.87 and −0.87).", "Static permittivity, with the ions free and the cell held: 6.86. Of the 3.99 that the ions add to the mean, 1.61 comes from the vibration at 162 cm⁻¹ (kinetic energy 79% Na and 16% Mo), 1.42 from that at 205 cm⁻¹ (95% Na) and 0.53 from that at 806 cm⁻¹ (78% O and 21% Mo). The polar vibrations' mean frequency, weighted by what each adds and taken over inverse squares, is 199 cm⁻¹.", "Optical vibrations at Γ, without the longitudinal shift, in cm⁻¹: 110 (×3), 115 (×3), 162* (×3), 162 (×3), 183 (×2), 205* (×3), 219 (×3), 270, 296 (×2), 298* (×3), 361 (×2), 373 (×3), 788 (×3), 806* (×3), 871, 877. Those marked * are infrared-active. The lowest one's kinetic energy is 68% Mo and 32% O, and the highest one's 100% O. With the field that a long polar wave brings, the highest frequency in any direction is 882 cm⁻¹, and that vibration's kinetic energy is 79% O and 20% Mo."]}, "run_times": {"this_calculation": ["Our DFT code, PBE+U DFPT Γ-point phonons, permittivity and Born charges with their ground state (14 atoms, 4×4×4 k-mesh): 57 s on 4 vCPUs (AMD EPYC)."]}}